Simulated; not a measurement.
{"formula": "K3GeO3(NH2)", "space_group": "P-1", "property": "dielectric response", "method": {"name": "r²SCAN perturbation theory, at 0 K", "program": "dft"}, "notes": ["Harmonic stretches of bonds to H lie several per cent above the real ones.", "Any group that turns in the real crystal, and would add to the static permittivity, is held here in one orientation.", "The indices and the reflectance, at normal incidence, hold well below the gap and above the vibrations, and the polarisability is by Clausius and Mossotti's relation. A single permittivity is a mean over directions, and the single index and the reflectance follow from the mean electronic permittivity. The principal indices are listed lowest first, and the birefringence is their spread.", "Tensors have x along a and y in the plane of a and b, and a Born tensor is that of the atom at its site's listed position, with a row for each direction of the field. An element's sites are numbered in the structure's order.", "The listed frequencies are harmonic, at Γ and transverse, with each degenerate set given once. Stability away from Γ wasn't calculated.", "The remaining notes are on the crystal's structure and ground state.", "The gap in r²SCAN is typically 20 to 30% too narrow, by our tests."], "structure": {"cell": {"a": 6.36, "b": 6.663, "c": 7.18, "alpha": 96.88, "beta": 102.04, "gamma": 91.74}, "sites": [["K", "2i", 0.1522, 0.1969, 0.4831], ["K", "2i", 0.2176, 0.5216, 0.8702], ["K", "2i", 0.2638, 0.0889, 0.0285], ["Ge", "2i", 0.2904, 0.7039, 0.3076], ["O", "2i", 0.0676, 0.8477, 0.2386], ["O", "2i", 0.2237, 0.4442, 0.2418], ["O", "2i", 0.4951, 0.2192, 0.7925], ["N", "2i", 0.356, 0.7486, 0.5821], ["H", "2i", 0.4019, 0.8976, 0.6318], ["H", "2i", 0.4866, 0.6686, 0.6344]], "relaxed_in": "r²SCAN", "starting_structure": "a calculated one from the Materials Project"}, "values": {"static_permittivity": 6.7, "electronic_permittivity": 2.64, "ionic_permittivity": 4.07, "refractive_index": 1.62, "principal_refractive_indices": [1.619, 1.622, 1.629], "birefringence": 0.01, "reflectance_below_the_gap": 0.056, "electronic_polarisability_Å3_per_formula_unit": 12.4, "static_permittivity_tensor": [[6.74, -0.23, 0.25], [-0.23, 6.86, 0.69], [0.25, 0.69, 6.51]], "electronic_permittivity_tensor": [[2.62, 0, 0], [0, 2.63, 0], [0, 0, 2.65]], "born_charges_e": [{"site": "K1", "mean": 1.12, "tensor": [[1.19, 0.04, -0.07], [0.05, 1.12, -0.03], [-0.05, 0.01, 1.04]]}, {"site": "K2", "mean": 1.13, "tensor": [[1.21, -0.01, 0], [0.02, 1.0, 0.05], [-0.02, 0.02, 1.19]]}, {"site": "K3", "mean": 1.2, "tensor": [[1.09, 0.01, 0.01], [-0.03, 1.21, -0.12], [0, -0.1, 1.3]]}, {"site": "Ge", "mean": 2.59, "tensor": [[2.58, -0.09, 0.02], [0.06, 2.7, -0.01], [0.07, -0.03, 2.48]]}, {"site": "O1", "mean": -1.75, "tensor": [[-1.99, 0.33, -0.19], [0.29, -1.75, 0.11], [-0.19, 0.13, -1.51]]}, {"site": "O2", "mean": -1.77, "tensor": [[-1.53, -0.02, -0.12], [-0.01, -2.26, -0.09], [-0.16, -0.07, -1.52]]}, {"site": "O3", "mean": -1.78, "tensor": [[-2.04, -0.22, 0.29], [-0.25, -1.64, 0.07], [0.28, 0.05, -1.68]]}, {"site": "N", "mean": -1.33, "tensor": [[-1.13, 0.11, -0.03], [0.12, -1.14, 0.09], [0.01, 0.07, -1.71]]}, {"site": "H1", "mean": 0.26, "tensor": [[0.21, 0.04, -0.02], [-0.06, 0.37, 0.1], [-0.06, 0.14, 0.19]]}, {"site": "H2", "mean": 0.33, "tensor": [[0.39, -0.2, 0.1], [-0.2, 0.38, -0.18], [0.13, -0.2, 0.22]]}], "infrared_active_frequencies_cm-1": [91, 101, 108, 113, 127, 140, 159, 164, 167, 183, 193, 208, 282, 307, 327, 338, 357, 559, 605, 707, 724, 739, 879, 1018, 1634, 3244, 3359], "permittivity_that_each_adds": [0.1, 0.06, 0.28, 0.28, 0.39, 0.54, 0.2, 0.41, 0.12, 0.22, 0.19, 0.28, 0.02, 0.01, 0.2, 0.23, 0.2, 0.05, 0.02, 0.11, 0.1, 0.03, 0.02, 0.0, 0.0, 0.0, 0.0], "other_optical_frequencies_cm-1": [77, 80, 91, 105, 114, 115, 127, 133, 141, 150, 168, 176, 178, 186, 194, 273, 296, 345, 357, 380, 557, 611, 706, 717, 741, 896, 1024, 1640, 3237, 3357], "highest_polar_longitudinal_frequency_cm-1": 3365}, "ground_state": {"method": "r²SCAN", "program": "dft", "energy_above_hull_meV_per_atom": 0, "magnetic_order": "none"}, "notes_on_the_results": {"notes": ["Of the 4.07 that the ions add to the mean permittivity, 0.54 comes from the vibration at 140 cm⁻¹ (kinetic energy 60% K, 21% O and 11% Ge), 0.41 from that at 164 cm⁻¹ (75% K and 12% Ge) and 0.39 from that at 127 cm⁻¹ (63% K and 24% O). The lowest vibration that adds 0.1 or more is at 108 cm⁻¹ (81% K), and adds 0.28. The polar vibrations' mean frequency, weighted by what each adds and taken over inverse squares, is 159 cm⁻¹. That leaves out those under 101 cm⁻¹, which together add only 0.10.", "The lowest optical vibration's kinetic energy is 72% K and 19% O, and the highest one's 92% H.", "The structure's symmetry forbids piezoelectricity."], "on_the_method": {"known_error": "In our tests against measurements, in r²SCAN, electronic permittivities of main-group and closed-shell compounds were typically 4% too high (65 crystals), and static ones under 20 were 4% off (85, mostly measured at room temperature), but no tested crystal was molecular or hydrogen-bonded."}}, "run_times": {"this_property": ["r²SCAN DFPT Γ-point phonons, permittivity and Born charges with their ground state (20 atoms, 36 k-points, further k-points of its own for the field's response): 42 s on 16 vCPUs (AMD EPYC)."]}}